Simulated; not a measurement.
{"formula": "Ca2Cu3ZnAl4", "space_group": "P-4m2", "property": "electric field gradients and quadrupole couplings", "method": {"name": "r²SCAN", "program": "dft", "known_error": "In our tests on 74 crystals, 83 quadrupole couplings of various elements lay typically 10% from the measured ones, and within 25% four times in five, though small ones can be far off."}, "notes": ["The gradients are for atoms at rest. Vzz is the tensor's principal value of largest size. A coupling is the size of eQVzz/h, for the isotope's tabulated quadrupole moment Q (Stone, IAEA, INDC(NDS)-0833, 2021). A site's number counts its element's sites in the structure's order.", "At Ca, Zn, Al1, Al2 and Al3, a coarser mesh of k-points may change the gradient by up to a quarter, or by 0.04 × 10²¹ V/m² where it is small."], "caution": "Some of these results are doubtful; see the notes after them.", "values": {"sites": {"Ca": {"Vzz_1e21_V_per_m2": 1.06, "asymmetry": 0.21, "isotope": "43Ca", "quadrupole_coupling_size_MHz": 1.05, "highest_NQR_line_MHz": 0.224}, "Cu1": {"Vzz_1e21_V_per_m2": -0.56, "asymmetry": 0.0, "Vzz_axis": "along c", "isotope": "63Cu", "quadrupole_coupling_size_MHz": 2.96, "highest_NQR_line_MHz": 1.48}, "Cu2": {"Vzz_1e21_V_per_m2": 0.3, "asymmetry": 0.5, "Vzz_axis": "along c (towards a neighbouring Al)", "isotope": "63Cu", "quadrupole_coupling_size_MHz": 1.6, "highest_NQR_line_MHz": 0.83}, "Zn": {"Vzz_1e21_V_per_m2": -1.26, "asymmetry": 0.0, "isotope": "67Zn", "quadrupole_coupling_size_MHz": 3.71, "highest_NQR_line_MHz": 1.11}, "Al1": {"Vzz_1e21_V_per_m2": -0.12, "asymmetry": 0.0, "isotope": "27Al", "quadrupole_coupling_size_MHz": 0.416, "highest_NQR_line_MHz": 0.125}, "Al2": {"Vzz_1e21_V_per_m2": -0.11, "asymmetry": 0.0, "isotope": "27Al", "quadrupole_coupling_size_MHz": 0.379, "highest_NQR_line_MHz": 0.114}, "Al3": {"Vzz_1e21_V_per_m2": -0.11, "asymmetry": 0.25, "isotope": "27Al", "quadrupole_coupling_size_MHz": 0.381, "highest_NQR_line_MHz": 0.113}}}, "structure": {"cell": {"a": 4.169, "c": 10.411}, "sites": [["Ca", "2g", 0, 0.5, 0.2503], ["Cu", "1a", 0, 0, 0], ["Cu", "2g", 0, 0.5, 0.6302], ["Zn", "1b", 0.5, 0.5, 0], ["Al", "1c", 0.5, 0.5, 0.5], ["Al", "1d", 0, 0, 0.5], ["Al", "2g", 0, 0.5, 0.866]], "relaxed_in": "r²SCAN", "starting_structure": "a calculated one from the Alexandria database"}, "ground_state": {"method": "r²SCAN", "program": "dft", "energy_above_hull_meV_per_atom": 67, "magnetic_order": "none"}, "notes_on_the_results": {"notes": ["At Cu2, a coarser mesh of k-points changes the gradient by 15%.", "By Löwdin's projections, Cu1's d orbitals hold 9.73 electrons, and dxy + dx²−y² − (dxz + dyz)/2 − dz² is +0.01, with z along the axis of Vzz; Cu2's d orbitals hold 9.71 electrons, and dxy + dx²−y² − (dxz + dyz)/2 − dz² is +0.01, with z along the axis of Vzz. These counts move charge from anions to cations, so they compare only between sites with like neighbours, and to about 0.03 electron. A positive imbalance makes Vzz more positive, but uneven p orbitals, which aren't counted, often outweigh it."]}, "run_times": {"this_property": ["r²SCAN single point with electric field gradients (10 atoms, 2,250 k-points): 25 s on 16 vCPUs (AMD EPYC).", "r²SCAN single point with electric field gradients (10 atoms, 1,014 k-points): 40 s on 4 vCPUs (AMD EPYC).", "r²SCAN single point (10 atoms, 486 k-points): 35 s on 4 vCPUs (Intel Xeon).", "Together these used 12 vCPU-minutes."]}}